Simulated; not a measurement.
{"film": "amorphous In–Ga–Zn oxide (In:Ga:Zn = 1:2:1)", "defect": "one added H", "method": "Plane-wave PAW DFT in VASP 6.6.1, with the potentials In_d, Ga_d_GW, Zn, O and H, at 450 eV, in a periodic amorphous cell of about 72 metal atoms, made self-consistent at the one k-point (¼, ¼, ¼). Each run begins with a rough one in PBEsol, which in a charged cell gives a BRMIX warning, as it starts from neutral atoms. Every run is a single point at a structure that r²SCAN relaxed in our DFT code, in a cell that a learned potential had quenched. A defect's structure is a minimum from a search about one site. It needn't be the lowest there, nor its charge the stable one. The cell has one defect for about 100 O, and a uniform background cancels any charge. Its O are matched to the perfect film's by the least movement, which also names any vacant site, and a distance from the defect is from the nearest of that site and its H. r²SCAN and LAK are meta-GGAs, and HSE06 is a screened hybrid. A quadrupole coupling, as NMR sees it, is C_Q = eQV_zz/h, where V_zz is the largest principal value in size of the electric field gradient at the nucleus, with the atoms at rest and no spin. η is that tensor's asymmetry, from 0 to 1, and near 1 the sign of C_Q means little. Q is 2.85783 for ²H, −25.58 for ¹⁷O, 772 for ¹¹⁵In, 107 for ⁷¹Ga and 122 for ⁶⁷Zn, in mb (Pyykkö, Mol. Phys. 116, 1328, 2018), the last good to 8%. The cores are frozen, so their polarisation is left out. The atoms described are any H, any hydroxyl's O, the nearest metal to any H on metal and, where electrons are trapped, the nearby metal or pair of metals whose spheres gain most s electrons in r²SCAN. Beside an H, those must also match the metals that hold the electrons in our DFT code. If that leaves no O or no metal, the most changed one is added, which is that within 4 Å whose 1s level the defect moves most, up or down. In, Ga and Zn count as bonded to O within 2.65, 2.35 and 2.5 Å, and to H within 2.45, 2.2 and 2.25, and H to O within 1.3.", "film's_making": "The film is modelled by 8 cubic, periodic and stoichiometric cells of 171 atoms, with no surface and no hydrogen of their own. A learned potential cooled each from a melt, at 10 K/ps from 1,900 to 700 K, at no pressure. r²SCAN relaxed the cells to zero pressure, though a cube keeps a shear stress of about 1 GPa, and aged them: it put a vacancy (neutral, and +2) or a proton at each O, or a hydride beside each metal atom, relaxed, undid that and relaxed again, and kept any form that was over 0.04 eV lower with no O–O or metal–metal bond. A wider search can still find lower ones. A sputtered or ALD film isn't made so, and its structure may differ.", "known_errors": "Against PySCF's r²SCAN with all electrons in 11 small molecules, the gradients at In, Ga and Zn were on average 10 to 12% too small with the usual potentials, and 2 to 4% with semicore ones, which free the next s and p shells. With either they were about 4% too small at O, and 3% too large at H. In four cells of amorphous InGaZnO₄, semicore potentials raised In's by 10%, Ga's by 9% and Zn's by 4%. No value here is corrected for that. In five defects' cells with the usual potentials, a cutoff of 600 eV or four k-points moved an element's in r²SCAN by under 1% on average. No larger cell was tried, and no second code has repeated a film.", "lab_check": "Against seven measured couplings of Zn, Ga and O in crystalline oxides and hydroxides, r²SCAN's median miss was 20%, which misses our bar of 15%, LAK's 20% and HSE06's 18%. r²SCAN's were 20 to 26% too small at three Ga, 43% at the one Zn, and up to 17% too large at three O. With semicore potentials, which we tried afterwards, its median miss was 18%. We found none at In or H, or in a film.", "series": "Quadrupole couplings: added H atoms in amorphous In–Ga–Zn oxide (In:Ga:Zn = 1:2:1)", "cell": {"name": "cell 1, site 136", "atoms_with_no_defect": "In18 Ga36 Zn18 O99", "side_Å": 12.86, "film's_density_g/cm³": 5.66}, "charge": "−1", "hydrogen_is": "a hydroxyl", "atoms_within_4_Å_of_the_defect_or_described_below,_by_their_numbers_in_this_cell,_xyz_in_Å": "H 171: 0.00 0.00 0.00; O 89: 0.02 -0.95 0.25; O 136: -0.05 1.51 -0.78; Ga 43: 1.01 0.55 -2.19; Ga 42: 1.61 -1.34 1.48; Ga 41: -1.28 -1.01 2.02; Ga 48: 1.53 2.12 0.13; In 3: -1.74 -1.49 -1.28; O 93: 2.41 0.64 -0.92; O 77: -0.34 -0.60 -2.61; Zn 61: -1.18 1.44 1.99; Ga 45: -1.83 1.91 -1.27; O 97: 2.45 0.27 1.73; O 101: -2.69 -1.41 0.65; O 152: 0.66 2.52 1.77; O 130: -2.62 1.78 0.61; O 167: -3.00 0.34 -1.37; O 163: 0.20 -2.28 2.41; O 107: 2.23 -2.66 0.38; Ga 39: -3.74 0.20 0.57; O 112: -0.75 -3.37 -1.58; Zn 69: 1.76 1.66 3.10; Zn 68: 0.99 -3.76 -0.79", "about_this_form": ["Its H is bonded as at charge +1, and metals nearby trap the two further electrons. Except in Ga-rich films with no In, such forms nearly always lie over their site's form at +1 in HSE06, even with the Fermi level at the conduction edge."], "nuclei": [{"nucleus": "²H of atom 171", "is": "a hydroxyl's H", "neighbours_(and_how_many_O_each_metal_has)": "nearest O at 0.984 and 1.70 Å; its O has Ga at 2.05 Å (5 O), Ga at 2.20 Å (4 O), In at 2.40 Å (7 O)", "C_Q_MHz": {"r²SCAN": 0.225, "LAK": 0.223, "HSE06": 0.227}, "η": {"r²SCAN": 0.04, "LAK": 0.04, "HSE06": 0.04}}, {"nucleus": "¹⁷O of atom 89", "is": "a hydroxyl's O", "neighbours_(and_how_many_O_each_metal_has)": "Ga at 2.05 Å (5 O), Ga at 2.20 Å (4 O), In at 2.40 Å (7 O); H at 0.984 Å", "from_the_defect_Å": 0.98, "in_the_perfect_film": "Ga at 1.84 Å (4 O), Zn at 1.93 Å (4 O), Ga at 1.95 Å (5 O)", "moved_from_there_Å": 1.68, "in_the_perfect_film_in_r²SCAN": {"C_Q_MHz": 4.99, "η": 0.57}, "C_Q_MHz": {"r²SCAN": 4.59, "LAK": -4.81, "HSE06": 4.78}, "η": {"r²SCAN": 0.94, "LAK": 0.96, "HSE06": 0.89}}, {"nucleus": "⁶⁷Zn of atom 61", "is": "a metal with a share of the trapped electrons", "neighbours": "O at 2.00, 2.02 and 2.14 Å; nearest metal Ga at 2.45 Å", "from_the_defect_Å": 2.73, "in_the_perfect_film": "O at 1.93, 1.94, 2.01 and 2.04 Å; nearest metal Ga at 2.99 Å", "moved_from_there_Å": 0.52, "s_electrons_gained_in_r²SCAN": 0.11, "in_the_perfect_film_in_r²SCAN": {"C_Q_MHz": 33.7, "η": 0.25}, "C_Q_MHz": {"r²SCAN": -25.4, "LAK": -26.7, "HSE06": -26.9}, "η": {"r²SCAN": 0.84, "LAK": 0.81, "HSE06": 0.8}}, {"nucleus": "⁷¹Ga of atom 41", "is": "a metal with a share of the trapped electrons", "neighbours": "O at 1.90, 1.99, 2.00 and 2.20 Å; nearest metal Zn at 2.45 Å", "from_the_defect_Å": 2.6, "in_the_perfect_film": "O at 1.80, 1.84, 1.85 and 1.87 Å; nearest metal Ga at 2.90 Å", "moved_from_there_Å": 0.53, "s_electrons_gained_in_r²SCAN": 0.08, "in_the_perfect_film_in_r²SCAN": {"C_Q_MHz": 29.6, "η": 0.45}, "C_Q_MHz": {"r²SCAN": -22.0, "LAK": -23.6, "HSE06": -23.3}, "η": {"r²SCAN": 0.3, "LAK": 0.28, "HSE06": 0.29}}], "other_atoms_within_4_Å": {"columns": "the atom (and its neighbours), its distance from the defect in Å, C_Q in MHz in the perfect film in r²SCAN, the same here in r²SCAN, LAK and HSE06, and η here in r²SCAN", "rows": ["O 136 (Ga3) 1.70 5.00 -4.07 -3.88 -4.24 0.85", "Ga 43 (5 O) 2.47 -19.0 -20.7 -20.9 -21.4 0.41", "Ga 42 (5 O) 2.57 23.3 -22.6 -22.9 -23.5 0.58", "Ga 48 (5 O) 2.62 14.8 19.3 19.5 19.8 0.12", "In 3 (7 O, was 6 O) 2.63 207 238 238 248 0.58", "O 93 (Ga3Zn, was Ga2Zn) 2.66 3.50 4.04 3.81 4.19 0.04", "O 77 (In2Ga) 2.70 4.65 4.03 3.78 4.19 0.58", "Ga 45 (5 O) 2.93 -11.2 -10.3 -10.3 -10.7 0.62", "O 97 (Ga2Zn) 3.01 3.70 4.58 4.37 4.68 0.76", "O 101 (In2Ga2) 3.11 2.70 1.75 1.66 1.78 0.34", "O 152 (InGaZn2) 3.14 -2.70 -2.37 -2.27 -2.52 0.41", "O 130 (Ga3Zn) 3.22 2.91 2.61 2.53 2.65 0.33", "O 167 (InGa2Zn) 3.32 1.73 2.13 2.05 2.16 0.36", "O 163 (InGa3) 3.33 4.39 3.81 3.65 3.88 0.75", "O 107 (GaZn3) 3.49 -2.44 2.11 2.03 2.17 0.79", "Ga 39 (5 O, was 6 O) 3.79 20.1 16.4 16.6 16.8 0.65", "O 112 (In2Zn2) 3.80 1.39 -1.44 -1.36 -1.49 0.71", "Zn 69 (4 O) 3.93 -20.8 -22.1 -22.4 -23.0 0.51", "Zn 68 (5 O) 3.97 19.7 21.5 22.0 21.7 0.15"]}, "run_times": ["r²SCAN ground state, with core levels and field gradients, in VASP, 2 runs (171 to 172 atoms): 694 to 812 s each on 16 vCPUs (AMD EPYC, Intel Xeon).", "LAK ground state, with core levels and field gradients, in VASP (172 atoms): 1,203 s on 16 vCPUs (AMD EPYC).", "HSE06 ground state, with core levels and field gradients, in VASP (172 atoms): 2,447 s on 16 vCPUs (AMD EPYC)."]}